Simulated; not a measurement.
{"formula": "Ru(TeO3)2", "space_group": "P2_1/c", "property": "lattice thermal conductivity", "of": {"temperature_K": 300}, "method": {"name": "the phonons' Boltzmann equation with three-phonon, four-phonon and isotope scattering but none by spins, and wave-like tunnelling between branches, on forces from r²SCAN", "program": "The DFT code, phono3py 4.13 and FourPhonon 1.3, with our own scripts for the force constants", "known_error": "In our test of r²SCAN near 300 K on 44 crystals that are bonded in three dimensions, it lay typically 13% above single crystals' measured values and 50% above polycrystals', and one in ten was off by a factor of 2. None of those was a metal or a magnet, or held hydrogen."}, "notes": ["The crystal is taken as perfectly ordered, and any mixing of its elements on one kind of site, as in a solid solution, would usually lower the conductivity, and greatly if their masses differ widely.", "The conductivity is a mean over directions, for the perfect lattice as it is at 0 K, whether or not that survives to this temperature.", "The force constants were fitted to the forces in 40 randomly displaced supercells, with Born charges found by perturbation theory with PBEsol+U, on the crystal as relaxed in that, with a U of 3.5 eV on Ru.", "The forces are those of the antiferromagnetic state that was calculated, at 0 K. Heat that the spins carry is left out, and so is their scattering of phonons. That scattering would lower the lattice's part, above all where the spins are disordered. In our test at 300 K, MnF₂, MnO and MnTe, and NiO and Fe₂O₃ with a U, came out at 0.7 to 1.4 times their measured conductivities, but Cr₂O₃ at 3.4 times.", "The strongest bonds set the cubic forces' share, which says little of a loosely held atom.", "The carriers' medians are weighted by the heat that each mode carries, and that of the free path needn't be the product of the other two. These medians follow whichever modes still carry the heat, so more scattering can raise them.", "The carriers' speed along a direction is only its part that way, and the figures that name no direction are of the mean.", "Branches are counted from the lowest at each wavevector.", "The phonons' mesh has 385 wavevectors, and a listed mode's share of the heat is that of all its equivalent wavevectors together. The modes nearest Γ also stand for the longer waves that the mesh misses, so their shares, and those of the lowest frequencies, depend on the mesh. The four-phonon rates are sampled at random, so the lifetime and share of a mode that is scattered mostly that way can be far off.", "Tunnelling between branches is in the conductivity, and is left out of the shares of the heat and of the medians.", "An element's sites are numbered in the order in which the structure lists them.", "The heat capacity and the diffusivity too are the vibrations' alone.", "Wavevectors q are in the reciprocal axes of the conventional cell.", "The values leave out spin–orbit coupling.", "The remaining notes are on the crystal's structure and ground state.", "The magnetic orders were compared without spin–orbit coupling, which is strong on Ru, and can change which is lowest.", "r²SCAN can choose the wrong magnetic order, or give one to a crystal that really has none."], "caution": "The crystal's structure or ground state is in some doubt; see the notes after the results.", "values": {"conductivity_W_per_m_K": 4.7, "conductivity_by_axis_W_per_m_K": {"a": 7.0, "b": 2.9, "c": 4.5}, "principal_conductivities_W_per_m_K": [2.9, 4.1, 7.2], "isotopically_pure_conductivity_W_per_m_K": 4.8, "conductivity_in_100_nm_grains_W_per_m_K": 3.1, "conductivity_by_axis_within_one_100_nm_grain_W_per_m_K": {"a": 4.7, "b": 2.0, "c": 3.0}, "frequency_below_which_heat_is_carried_in_100_nm_grains_cm-1": {"50%": 51, "90%": 181}, "percent_of_heat_by_the_lowest_three_branches_in_100_nm_grains": 57, "lattice_thermal_diffusivity_mm2_per_s": 2.4, "isochoric_heat_capacity_MJ_per_m3_K": 1.93, "heat_carriers": {"median_free_path_nm": 42, "median_speed_km_per_s": 2.1, "median_lifetime_ps": 17, "percent_of_heat_capacity_that_carries_half_the_heat": 1.2}, "heat_carriers_along_the_best_direction": {"median_speed_km_per_s": 1.8, "median_lifetime_ps": 16, "percent_of_heat_capacity_that_carries_half_the_heat": 0.97}, "heat_carriers_along_the_worst_direction": {"median_speed_km_per_s": 1.3, "median_lifetime_ps": 20, "percent_of_heat_capacity_that_carries_half_the_heat": 0.65}, "frequency_below_which_heat_is_carried_cm-1": {"50%": 38, "90%": 109}, "percent_of_heat_by_frequency_cm-1": {"0 to 25": 24, "25 to 50": 38, "50 to 75": 17, "75 to 100": 8, "100 to 125": 3, "125 to 150": 0, "150 to 175": 1, "175 to 200": 2, "200 to 225": 1, "over 225": 4}, "percent_of_heat_by_branch": {"1": 26, "2": 22, "3": 22, "4": 6, "5": 4, "6": 4, "7 to 54": 16}, "modes_that_carry_the_most_heat": [{"branch": 3, "at": "q = (1/11, 0, −1/5)", "equivalent_wavevectors": 2, "frequency_cm-1": 29, "speed_km_per_s": 4.3, "lifetime_ps": 63, "percent_of_heat": 3.8}, {"branch": 3, "at": "q = (1/11, 1/7, 0)", "equivalent_wavevectors": 4, "frequency_cm-1": 37, "speed_km_per_s": 4.0, "lifetime_ps": 30, "percent_of_heat": 2.4}, {"branch": 3, "at": "q = (1/11, 0, 0)", "equivalent_wavevectors": 2, "frequency_cm-1": 31, "speed_km_per_s": 4.6, "lifetime_ps": 35, "percent_of_heat": 2.1}, {"branch": 1, "at": "q = (0, 1/7, 1/5)", "equivalent_wavevectors": 4, "frequency_cm-1": 12, "speed_km_per_s": 2.3, "lifetime_ps": 76, "percent_of_heat": 2.1}, {"branch": 1, "at": "q = (1/11, 1/7, −1/5)", "equivalent_wavevectors": 4, "frequency_cm-1": 11, "speed_km_per_s": 2.1, "lifetime_ps": 78, "percent_of_heat": 1.8}, {"branch": 2, "at": "q = (1/11, 0, 0)", "equivalent_wavevectors": 2, "frequency_cm-1": 15, "speed_km_per_s": 2.5, "lifetime_ps": 100, "percent_of_heat": 1.8}, {"branch": 3, "at": "q = (1/11, 1/7, −1/5)", "equivalent_wavevectors": 4, "frequency_cm-1": 34, "speed_km_per_s": 3.4, "lifetime_ps": 28, "percent_of_heat": 1.6}, {"branch": 1, "at": "q = (1/11, 0, 0)", "equivalent_wavevectors": 2, "frequency_cm-1": 15, "speed_km_per_s": 2.1, "lifetime_ps": 130, "percent_of_heat": 1.6}], "heat_capacity_weighted_anharmonic_linewidth_percent_of_frequency": 1.6, "cubic_forces_at_classical_thermal_displacements_percent_of_harmonic": 15, "four_phonon_percent_of_heat_carrying_phonons_scattering": 16, "tunnelling_percent_of_conductivity": 4}, "structure": {"cell": {"a": 5.402, "b": 7.105, "c": 9.17, "beta": 123.76}, "sites": [["Ru", "2a", 0, 0, 0], ["Te", "4e", 0.3122, 0.1585, 0.7903], ["O", "4e", 0.1869, 0.0881, 0.2468], ["O", "4e", 0.2757, 0.7145, 0.5845], ["O", "4e", 0.3067, 0.1516, -0.0032]], "relaxed_in": "r²SCAN", "starting_structure": "a calculated one from the Open Quantum Materials Database"}, "ground_state": {"method": "r²SCAN", "program": "dft", "energy_above_hull_meV_per_atom": 39, "magnetic_order": "antiferromagnetic"}, "notes_on_the_results": {"notes": ["The direction of the lowest principal value lies along b.", "The conductivity would be 21% higher without four-phonon scattering, and 1% lower in the relaxation-time approximation.", "Our own correction for the longest sound waves, which phono3py's mesh samples poorly, gives 13% of the conductivity.", "The grains' walls are taken to scatter every phonon. The conductivity in grains includes 0.21 W/(m K) of tunnelling, which was calculated again with the walls' scattering added to the modes' widths. The values by axis within one grain include tunnelling.", "Tunnelling isn't calculated again for the mean values without four-phonon scattering and with one isotope of each element, but is held at 0.21 W/(m K).", "By the fitted force constants, the lowest optical mode at Γ is 52 cm⁻¹, with 71% of its kinetic energy on Te and 29% on O (14% on O1 and 12% on O2); and the lowest mode of the waves that double the cell, at q = (0, 1/2, 0), is 33 cm⁻¹, with 56% of its kinetic energy on Te, 23% on O and 22% on Ru. Under 40 cm⁻¹ the fit can be off by tens of cm⁻¹, and can hide a weak instability. A mode can be low because its atoms are heavy, so these shares needn't show which atom is held most loosely.", "A separate calculation of its harmonic spectrum, by frozen waves, found no imaginary mode at its own wavevectors.", "The remaining notes are on the crystal's structure and ground state.", "Without a U, the gap in r²SCAN of a compound with moments on an open d shell can be several times too narrow."]}, "run_times": {"this_property": ["Drawing of randomly displaced supercells: 4 s on 4 vCPUs (Intel Xeon).", "r²SCAN single point, 44 runs (spin-polarised): from 47 s (108 atoms, 4 k-points) to 4.7 min (180 atoms, 2×2×2 k-mesh) on 16 vCPUs (AMD EPYC), summing to 79 min.", "PBEsol+U single point, 3 runs (36 atoms, spin-polarised): from 8 s (24 k-points) to 21 s (72 k-points) on 16 vCPUs (AMD EPYC), summing to 41 s.", "PBEsol+U search for the lowest filling of the orbitals (36 atoms, 6 k-points, spin-polarised, light settings): 2.9 min on 4 vCPUs (AMD EPYC).", "PBEsol+U relaxation, 2 runs (36 atoms, 24 k-points, spin-polarised): 15 s (2 steps) and 32 s (11 steps) on 16 vCPUs (AMD EPYC).", "PBEsol+U single point with band energies, 2 runs (36 atoms, 72 k-points, spin-polarised): 28 s (bands at 15 k-points) and 45 s (bands at 54 k-points) on 16 vCPUs (AMD EPYC).", "PBEsol+U DFPT permittivity and Born charges with their ground state (36 atoms, 32 k-points, further k-points of its own for the field's response, spin-polarised): 82 s on 16 vCPUs (AMD EPYC).", "phono3py and FourPhonon, phonon Boltzmann transport with three-phonon scattering and randomly sampled four-phonon processes, after a fit of force constants to given forces (18 atoms, 385 three-phonon q-points): 4.7 min on 16 vCPUs (Intel Xeon).", "Together these used 24 vCPU-hours."]}}